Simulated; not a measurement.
{"title": "On HfF₄(100) with one added HfF₄ unit, one Hf atom takes 3 hfac in exchange for the surface's halide", "sort": "ligand exchange", "process": "A model of a step in thermal atomic layer etching. Materials and reagents are varied systematically, so this pair needn't be a known or workable etch.", "surface": "HfF₄(100) with one added HfF₄ unit. The reacting atom is the added Hf. As prepared it has 6 F as neighbours, of which 2 F are terminal. But the starting surface here is a rebuilt form that a search found, 0.09 eV below the prepared one in r²SCAN+rVV10, in which the Hf atom has 6 F as neighbours.", "notation": "Each energy is that of its equation's right side less the left, so it's negative where energy is released. What isn't in square brackets is a gas. hfac is hexafluoroacetylacetonate.", "series": [{"series": "On fluorides and fluorinated surfaces, a metal atom takes 3 hfac in exchange for the surface's halide", "what_changes": "the surface", "here": "HfF₄(100) with one added HfF₄ unit"}, {"series": "On surfaces of HfF₄, a metal atom takes 3 hfac in exchange for the surface's halide", "what_changes": "the face or the site", "here": "HfF₄(100) with one added HfF₄ unit"}, {"series": "On HfF₄(100) with one added HfF₄ unit, one Hf atom takes 3 of an anionic ligand in exchange for the surface's halide", "what_changes": "the ligand", "here": "hfac"}, {"series": "On HfF₄(100) with one added HfF₄ unit, one Hf atom takes one hfac after another", "what_changes": "their number", "here": 3}], "method": {"slab": "The slab was cut from the crystal, at r²SCAN+rVV10's lattice, as a stoichiometric and nonpolar one whose ending the learned potential PET-MAD chose. Both its sides were relaxed in r²SCAN+rVV10 before its lowest atoms were held. One formula unit was then put on top, in the lowest place that the potential found, as a model of a rough surface. A search with that potential then led to a lower form of its top, which DFT confirmed and relaxed. For this record DFT relaxed all but the 54 held atoms of the slab's 165 (Hf₃₃F₁₃₂), in a periodic cell of 12.51 by 12.51 Å at 104° (1.52 nm²) that is 35 Å high.", "dft": "Plane-wave PAW DFT in our DFT code, with a cutoff of 570 eV (around which the plane waves fade out), the Γ point alone, Gaussian smearing of 0.02 eV and a dipole correction. Each gas is one molecule in a box, at the same cutoff. Structures were converged on r²SCAN+rVV10's own forces, to 0.03 eV/Å unless a doubt says otherwise, by our optimiser, in which a learned potential only chooses the next point. Each energy is then a single point with a search for lower electronic states, magnetic ones included. The values in HSE06-D3(BJ), rev-vdW-DF2, RPBE and ωB97M-V are such single points on r²SCAN+rVV10's structures, and not those methods' own minima or saddles. RPBE has no dispersion term, so can put a state that dispersion binds, as it does a large adsorbed molecule, far too high.", "search": "Each changed surface was searched with the potential PET-MAD-S 1.6, learned from r²SCAN without spin, with D3(BJ) added, in 432 to 480 relaxations from random starts, short hot dynamics, ligands placed anew and hops of anions. Only forms in which every ligand is whole and bonded to the reacting atom, and no other metal atom has moved by over 1.6 Å, were counted. Those counts include a deeper search, from new starts and with more moves of anions, for the surface with 2 hfac on its Hf atom and 2 F fewer, the surface with 3 hfac on its Hf atom and 3 F fewer and the surface without its Hf atom and 4 F. For the surface with 3 hfac on its Hf atom and 3 F fewer, DFT also relaxed a form that was found from another start, or on the matching slab of Zr. The vacancy was also searched without the limit on moves, which gained 0.1 eV at most. More starts were then made from these states' forms and their relatives' (with other ligands, or more or fewer, on this slab or a like one), and most were first relaxed and ranked with a second learned potential. Such a start led DFT to the given form of [the starting surface]. This record's counts and times leave out that ranking, and the starts that weren't kept. Molecules' shapes and spins were searched with the learned potential OrbMol-v2. DFT relaxed the lowest one or few of each, and its own lowest is given. A lower form may exist.", "crystal": "The bulk crystal is HfF₄ in the space group C2/c, relaxed in r²SCAN+rVV10, with a 3×3×4 mesh of k-points."}, "known_errors": ["This sort missed our check against the temperatures at which chlorosilanes and TiCl₄ begin to etch fluoride powders, which tests only an order. Over 17 cases, the energy of an atom's whole removal from one flat face in r²SCAN+rVV10 put 28 of 38 like pairs (74%) in the measured order, where the mark was 75% and chance gives 50%. Those cases rest on seven slabs, and no other ligand or sort of surface was tested.", "A search with twice the effort and another seed led DFT to a form of one of the changed surfaces over 0.1 eV lower in 11 of 46 repeated cases (by up to 1.33 eV). Those repeats were made without any deeper search. On halides, slabs with 1.5 to 2.1 times the atoms changed 12 cases' energies by 0.076 eV on average (2.1% of their mean size), and by at most 0.22. VASP, on the same structures and where it found the same total moments, changed 26 cases' energies by 0.035 eV on average (1.3% of their mean size), and by at most 0.18. A finer k-mesh changed 24 cases' energies by 0.007 eV on average (0.2% of their mean size), and by at most 0.08.", "With two or more ligands on the atom, one search alone can miss a far lower form. ", "Molecules and crystals passed our check of the changes between like cases, against measured or tabulated enthalpies, which include the vibrations that these energies lack. r²SCAN+rVV10's mean errors, with their shares of the enthalpies' mean size, were 0.17 eV (5%) for 19 sublimations of halides, 0.10 eV (9%) for 13 gaseous dimers and adducts, 0.31 eV (33%) for 9 gas reactions that each exchange two to four F for Cl (half of it from InF₃ alone) and 0.33 eV (35%) for 4 reactions that form gaseous acetylacetonates. In the first two groups its values mostly lie above the enthalpies. On r²SCAN+rVV10's structures the four shares were 4, 8, 50 and 52% in HSE06-D3(BJ); 11, 10, 39 and 46% in rev-vdW-DF2; 43, 42, 41 and 53% in RPBE; 4, 5, 35 and 24% in ωB97M-V.", "Energies are electronic ones, extrapolated to no smearing, with no zero-point, thermal or entropy terms and no spin–orbit coupling. They hold for this slab and coverage, and the slab's size wasn't varied for this case.", "These are differences between minima. No barrier was calculated, nor any decomposition of the ligands, and each gas is the one written molecule, though some would condense or form larger ones."], "doubts": ["Some of these results are doubtful; see the notes after them."], "values": [{"quantity": "energy to take up the last ligand from its acid", "definition": "[the surface with 2 hfac on its Hf atom and 2 F fewer] + Hhfac → [the surface with 3 hfac on its Hf atom and 3 F fewer] + HF", "eV": {"r²SCAN+rVV10": -0.17, "HSE06-D3(BJ)": 0.19, "rev-vdW-DF2": 0.13, "RPBE": 1.59, "ωB97M-V": -0.24}, "agreement": "The 4 methods with dispersion disagree on the sign, and span 0.43 eV, at least twice the size of r²SCAN+rVV10's value. RPBE, without dispersion, has the opposite sign to r²SCAN+rVV10."}, {"quantity": "energy for the atom to leave with its ligands", "definition": "[the surface with 3 hfac on its Hf atom and 3 F fewer] → [the surface without its Hf atom and 4 F] + HfF(hfac)₃", "eV": {"r²SCAN+rVV10": 2.98, "HSE06-D3(BJ)": 2.2, "rev-vdW-DF2": 1.9, "RPBE": -1.5, "ωB97M-V": 3.03}, "agreement": "The 4 methods with dispersion agree on the sign, and span 1.13 eV, or 38% of r²SCAN+rVV10's value. RPBE, without dispersion, has the opposite sign to r²SCAN+rVV10."}, {"quantity": "energy for the atom to leave as its plain halide", "definition": "[the starting surface] → [the surface without its Hf atom and 4 F] + HfF₄", "eV": {"r²SCAN+rVV10": 2.21, "HSE06-D3(BJ)": 1.61, "rev-vdW-DF2": 1.27, "RPBE": -0.78, "ωB97M-V": 2.27}, "agreement": "The 4 methods with dispersion agree on the sign, and span 1.00 eV, or 45% of r²SCAN+rVV10's value. RPBE, without dispersion, has the opposite sign to r²SCAN+rVV10."}, {"quantity": "energy of the whole removal from this site", "definition": "[the starting surface] + 3 Hhfac → [the surface without its Hf atom and 4 F] + HfF(hfac)₃ + 3 HF", "eV": {"r²SCAN+rVV10": 1.61, "HSE06-D3(BJ)": 1.15, "rev-vdW-DF2": 1.01, "RPBE": 0.04, "ωB97M-V": 1.5}, "agreement": "The 4 methods with dispersion agree on the sign, and span 0.60 eV, or 37% of r²SCAN+rVV10's value. RPBE, without dispersion, has the same sign as r²SCAN+rVV10."}, {"quantity": "energy of the whole removal from the bulk crystal", "definition": "[one Hf atom's share of the bulk crystal] + 3 Hhfac → HfF(hfac)₃ + 3 HF", "eV": {"r²SCAN+rVV10": 2.12, "HSE06-D3(BJ)": 1.92, "rev-vdW-DF2": 1.72, "RPBE": 1.31, "ωB97M-V": 2.01}, "agreement": "The 4 methods with dispersion agree on the sign, and span 0.40 eV, or 19% of r²SCAN+rVV10's value. RPBE, without dispersion, has the same sign as r²SCAN+rVV10."}], "notes": ["HSE06-D3(BJ), rev-vdW-DF2 and above all RPBE put the prepared surface below the rebuilt one, which shifts their values wherever only one side is rebuilt.", "With 2 hfac, 1 of the surface's own F has gone to a new site, and that state's energy includes this, on which the methods can differ much.", "With 3 hfac, 1 of the surface's own F has gone to a new site, and that state's energy includes this, on which the methods can differ much."], "states": {"about": "All of these are r²SCAN+rVV10's, unless a key names another method. An atom's number is its place in the cell, and a bonded neighbour is any atom within about 1.3 times the sum of the covalent radii. A slab's gap and edges are those of the whole thin slab at its k-points, surface states and underside included, so they aren't the material's own. Where a molecule has no bound empty level, its LUMO is a state of its box. The dipole is the whole cell's, and is positive where its positive end is on top. Numbers differ from state to state. Positions are those of the reacting atom, its ligands and their bonded neighbours, or of the atoms around a vacancy, with the vacuum along +z.", "each": [{"state": "the starting surface", "formula": "Hf₃₃F₁₃₂", "other_starts_relaxed_by_dft_lie_higher_by_eV": [0.09], "bonded_neighbours_Å": {"Hf161": "F165 1.88, F150 1.98, F163 2.03, F162 2.05, F144 2.06, F164 2.07"}, "bonds_that_tie_it_to_the_surface_Å": {"Hf161": [1.98, 2.03, 2.05, 2.06, 2.07]}, "bader_charges_e": {"Hf161": 2.91}, "gap_eV": {"r²SCAN+rVV10": 5.83, "HSE06-D3(BJ)": 7.43}, "band_edges_from_the_vacuum_eV": {"r²SCAN+rVV10": {"highest_filled": -10.15, "lowest_empty": -4.32}, "HSE06-D3(BJ)": {"highest_filled": -11.32, "lowest_empty": -3.89}}, "dipole_e_Å": 0.37, "positions_Å": "F144 2.66 -0.51 17.29; F150 2.11 -2.61 18.68; Hf161 2.89 -0.89 19.29; F162 3.44 1.08 19.09; F163 0.98 -0.21 19.30; F164 4.79 -1.47 18.71; F165 3.14 -1.11 21.14"}, {"state": "the surface with 2 hfac on its Hf atom and 2 F fewer", "formula": "Hf₃₃C₁₀H₂O₄F₁₄₂", "other_starts_relaxed_by_dft_lie_higher_by_eV": [0.13, 0.16, 0.27], "bonded_neighbours_Å": {"Hf161": "F150 2.01, F162 2.08, F144 2.19, O176 2.09, O190 2.09, O178 2.11, O164 2.11"}, "bonds_that_tie_it_to_the_surface_Å": {"Hf161": [2.01, 2.08, 2.19]}, "ligands'_bonds_to_metal_atoms_Å": ["hfac: O164–Hf161 2.11, O176–Hf161 2.09", "hfac: O178–Hf161 2.11, O190–Hf161 2.09"], "rise_from_its_starting_place_Å": 0.72, "bader_charges_e": {"Hf161": 2.85, "O164": -1.21, "O176": -1.21, "O178": -1.21, "O190": -1.21, "sum over the ligands": -1.26}, "gap_eV": {"r²SCAN+rVV10": 3.35, "HSE06-D3(BJ)": 4.19}, "dipole_e_Å": 0.84}, {"state": "the surface with 3 hfac on its Hf atom and 3 F fewer", "formula": "Hf₃₃C₁₅H₃O₆F₁₄₇", "other_starts_relaxed_by_dft_lie_higher_by_eV": [0.47, 0.58, 0.67, 0.67], "bonded_neighbours_Å": {"Hf160": "F149 2.06, F161 2.18, F143 2.23, O191 2.11, O189 2.13, O175 2.13, O177 2.14, O203 2.19"}, "bonds_that_tie_it_to_the_surface_Å": {"Hf160": [2.06, 2.18, 2.23]}, "ligands'_bonds_to_metal_atoms_Å": ["hfac: O163–Hf25 2.02, O175–Hf160 2.13", "hfac: O177–Hf160 2.14, O189–Hf160 2.13", "hfac: O191–Hf160 2.11, O203–Hf160 2.19"], "rise_from_its_starting_place_Å": 0.78, "bader_charges_e": {"Hf160": 2.87, "O163": -1.24, "O175": -1.24, "O177": -1.21, "O189": -1.21, "O191": -1.2, "O203": -1.22, "sum over the ligands": -1.99}, "gap_eV": {"r²SCAN+rVV10": 2.99, "HSE06-D3(BJ)": 3.81}, "band_edges_from_the_vacuum_eV": {"r²SCAN+rVV10": {"highest_filled": -7.45, "lowest_empty": -4.47}, "HSE06-D3(BJ)": {"highest_filled": -7.95, "lowest_empty": -4.14}}, "dipole_e_Å": 0.94, "positions_Å": "Hf25 -0.28 0.41 17.77; F143 3.57 1.24 18.97; F149 4.01 -1.19 18.45; Hf160 2.91 -0.59 20.07; F161 1.52 -0.40 18.41; O163 -0.88 0.97 19.61; C164 -1.03 1.85 20.53; C165 -2.49 2.07 20.93; F166 -3.31 1.91 19.90; F167 -2.70 3.26 21.48; F168 -2.77 1.13 21.85; C169 -0.05 2.48 21.26; C170 1.28 2.06 21.24; C171 2.28 2.78 22.17; F172 2.07 4.09 22.21; F173 2.14 2.29 23.41; F174 3.54 2.55 21.77; O175 1.70 1.09 20.59; H176 -0.34 3.28 21.92; O177 1.06 -1.54 20.57; C178 0.79 -2.50 21.34; C179 -0.63 -2.48 21.91; F180 -1.51 -1.96 21.05; F181 -0.61 -1.68 23.00; F182 -1.06 -3.68 22.29; C183 1.67 -3.50 21.73; C184 2.98 -3.48 21.28; C185 3.87 -4.71 21.50; F186 3.87 -5.45 20.38; F187 3.41 -5.48 22.50; F188 5.11 -4.35 21.78; O189 3.54 -2.54 20.64; H190 1.31 -4.33 22.32; O191 4.85 -0.10 20.74; C192 5.49 -0.24 21.82; C193 6.97 0.15 21.74; F194 7.04 1.49 21.83; F195 7.51 -0.24 20.60; F196 7.67 -0.38 22.75; C197 4.96 -0.60 23.06; C198 3.58 -0.69 23.19; C199 2.97 -0.98 24.56; F200 3.81 -0.69 25.56; F201 2.69 -2.30 24.64; F202 1.84 -0.30 24.74; O203 2.74 -0.57 22.26; H204 5.60 -0.69 23.92"}, {"state": "Hhfac", "formula": "C₅H₂O₂F₆", "bonded_neighbours_Å": {"H1": "O14 1.01"}, "bader_charges_e": {"H1": 0.65, "O14": -1.16}}, {"state": "HF", "formula": "HF", "bonded_neighbours_Å": {"H1": "F2 0.92"}, "bader_charges_e": {"H1": 0.72, "F2": -0.72}}, {"state": "the surface without its Hf atom and 4 F", "formula": "Hf₃₂F₁₂₈", "other_starts_relaxed_by_dft_lie_higher_by_eV": [0.29], "bonded_neighbours_Å": {"F144": "Hf24 1.88", "F149": "Hf32 1.87", "F160": "Hf29 1.87", "Hf24": "F144 1.88, F145 1.91, F123 2.11, F118 2.12, F132 2.16, F117 2.19, F133 2.23", "Hf25": "F143 1.87, F133 2.01, F119 2.02, F110 2.02, F124 2.04, F116 2.11", "Hf32": "F149 1.87, F111 2.06, F138 2.06, F135 2.07, F115 2.09, F140 2.13, F137 2.18", "Hf27": "8 F at 2.06 to 2.13"}, "gap_eV": {"r²SCAN+rVV10": 6.04, "HSE06-D3(BJ)": 7.61}, "dipole_e_Å": 0.0, "positions_Å": "Hf24 2.93 2.69 17.87; Hf25 -0.49 0.46 17.83; Hf27 2.47 -0.37 15.09; Hf32 2.19 -4.04 16.97; F144 3.65 1.93 19.43; F149 2.15 -3.84 18.83; F160 5.85 -2.02 18.85"}, {"state": "HfF(hfac)₃", "formula": "HfC₁₅H₃O₆F₁₉", "other_starts_relaxed_by_dft_lie_higher_by_eV": [0.08], "bonded_neighbours_Å": {"Hf1": "F2 1.90, O3 2.13, O29 2.13, O31 2.13, O43 2.17, O17 2.18, O15 2.18"}, "bader_charges_e": {"Hf1": 2.8, "F2": -0.69, "O3": -1.21, "O15": -1.22, "O17": -1.22, "O29": -1.21, "O31": -1.21, "O43": -1.22}, "homo_lumo_gap_eV": {"r²SCAN+rVV10": 3.24, "HSE06-D3(BJ)": 4.09}, "positions_Å": "Hf1 9.85 10.78 11.49; F2 8.21 10.35 12.36; O3 10.42 8.97 12.46; C4 11.38 8.16 12.30; C5 11.59 7.21 13.49; F6 10.48 6.50 13.71; F7 11.87 7.93 14.58; F8 12.60 6.36 13.28; C9 12.20 8.06 11.18; C10 11.95 8.88 10.08; C11 12.79 8.73 8.81; F12 12.00 8.43 7.77; F13 13.72 7.78 8.92; F14 13.40 9.89 8.54; O15 11.07 9.77 10.00; H16 12.98 7.32 11.14; O17 10.47 12.43 10.23; C18 10.36 12.64 8.99; C19 11.25 13.78 8.49; F20 10.93 14.92 9.12; F21 11.13 13.99 7.17; F22 12.53 13.51 8.76; C23 9.53 11.96 8.11; C24 8.68 10.98 8.59; C25 7.71 10.27 7.63; F26 7.83 10.71 6.38; F27 6.45 10.45 8.03; F28 7.97 8.95 7.64; O29 8.59 10.58 9.79; H30 9.52 12.22 7.06; O31 9.61 12.52 12.70; C32 10.40 13.42 13.09; C33 9.69 14.68 13.62; F34 10.56 15.62 14.01; F35 8.92 14.36 14.66; F36 8.92 15.20 12.65; C37 11.79 13.36 13.08; C38 12.42 12.19 12.67; C39 13.95 12.07 12.74; F40 14.29 11.07 13.55; F41 14.53 13.19 13.18; F42 14.43 11.80 11.52; O43 11.86 11.15 12.23; H44 12.37 14.19 13.45"}, {"state": "HfF₄", "formula": "HfF₄", "bonded_neighbours_Å": {"Hf1": "F5 1.89, F2 1.89, F4 1.89, F3 1.89"}, "bader_charges_e": {"Hf1": 2.78, "F5": -0.69}}]}, "notes_on_the_results": {"doubts": ["In the surface with 3 hfac on its Hf atom and 3 F fewer the ligands come within 2.7 Å of their periodic images, so its energy is that of a crowded layer."]}, "run_times": ["r²SCAN+rVV10 relaxation in our DFT code, with the learned potential PET-MAD choosing the steps, 15 runs (160 to 204 atoms): 95 to 301 s each on 16 vCPUs (AMD EPYC, AMD EPYC 9755, Intel Xeon).", "r²SCAN+rVV10 single point in our DFT code, with a search for lower electronic states, 15 runs (160 to 204 atoms): 234 to 987 s each on 16 vCPUs (AMD EPYC, AMD EPYC 9755, Intel Xeon).", "search for low forms with the learned potential PET-MAD and D3(BJ), 9 runs (160 to 204 atoms): 2,213 to 6,445 s each on 16 vCPUs (AMD EPYC, Intel Xeon).", "search for low forms with the learned potential PET-MAD and D3(BJ) (165 atoms): 3,298 s on 32 vCPUs (AMD EPYC).", "rev-vdW-DF2 single point in our DFT code, with a search for lower electronic states, 5 runs (160 to 204 atoms): 113 to 202 s each on 16 vCPUs (AMD EPYC, AMD EPYC 9755, Intel Xeon).", "RPBE single point in our DFT code, with a search for lower electronic states, 5 runs (160 to 204 atoms): 76 to 244 s each on 16 vCPUs (AMD EPYC, AMD EPYC 9755).", "HSE06-D3(BJ) single point in our DFT code, with a search for lower electronic states, 2 runs (165 to 204 atoms): 26 to 49 s each on one H100.", "ωB97M-V single point in our DFT code, with a search for lower electronic states, 2 runs (165 to 204 atoms): 86 to 93 s each on one H100.", "HSE06-D3(BJ) single point in our DFT code, with a search for lower electronic states, 3 runs (160 to 191 atoms): 26 to 29 s each on one H200.", "ωB97M-V single point in our DFT code, with a search for lower electronic states, 3 runs (160 to 191 atoms): 71 to 105 s each on one H200.", "search for a molecule's low forms with the learned potential OrbMol-v2, 4 runs (2 to 44 atoms): 16 to 222 s each on 8 vCPUs (AMD EPYC, Intel Xeon).", "r²SCAN+rVV10 relaxation of a molecule in our DFT code, with the learned potential OrbMol-v2 choosing the steps, 5 runs (2 to 44 atoms): 12 to 130 s each on 16 vCPUs (AMD EPYC).", "r²SCAN+rVV10 single point of a molecule in our DFT code, with a search for lower electronic states, 3 runs (15 to 44 atoms): 29 to 102 s each on 16 vCPUs (AMD EPYC).", "rev-vdW-DF2 single point of a molecule in our DFT code, with a search for lower electronic states, 2 runs (15 to 44 atoms): 20 to 55 s each on 16 vCPUs (AMD EPYC).", "RPBE single point of a molecule in our DFT code, with a search for lower electronic states, 2 runs (15 to 44 atoms): 13 to 36 s each on 16 vCPUs (AMD EPYC).", "HSE06-D3(BJ) single point of a molecule in our DFT code, with a search for lower electronic states, 3 runs (5 to 44 atoms): 11 to 19 s each on one H200.", "ωB97M-V single point of a molecule in our DFT code, with a search for lower electronic states, 2 runs (15 to 44 atoms): 22 to 44 s each on one H200.", "r²SCAN+rVV10 single point of a molecule in our DFT code, with a search for lower electronic states, 2 runs (2 to 5 atoms): 32 to 57 s each on 8 vCPUs (AMD EPYC).", "rev-vdW-DF2 single point of a molecule in our DFT code, with a search for lower electronic states, 2 runs (2 to 5 atoms): 18 to 22 s each on 8 vCPUs (AMD EPYC).", "RPBE single point of a molecule in our DFT code, with a search for lower electronic states, 2 runs (2 to 5 atoms): 9 to 11 s each on 8 vCPUs (AMD EPYC).", "HSE06-D3(BJ) single point of a molecule in our DFT code, with a search for lower electronic states (2 atoms): 19 s on 8 vCPUs (AMD EPYC).", "ωB97M-V single point of a molecule in our DFT code, with a search for lower electronic states (2 atoms): 66 s on 8 vCPUs (AMD EPYC).", "ωB97M-V single point of a molecule in our DFT code, with a search for lower electronic states (5 atoms): 17 s on one H100.", "r²SCAN+rVV10 single point of the bulk crystal in our DFT code, with a search for lower electronic states (30 atoms): 32 s on 16 vCPUs (AMD EPYC).", "rev-vdW-DF2 single point of the bulk crystal in our DFT code, with a search for lower electronic states (30 atoms): 13 s on 16 vCPUs (AMD EPYC).", "RPBE single point of the bulk crystal in our DFT code, with a search for lower electronic states (30 atoms): 12 s on 16 vCPUs (AMD EPYC).", "HSE06-D3(BJ) single point of the bulk crystal in our DFT code, with a search for lower electronic states (30 atoms): 26 s on one H200.", "ωB97M-V single point of the bulk crystal in our DFT code, with a search for lower electronic states (30 atoms): 43 s on one H200."]}